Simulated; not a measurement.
{"formula": "Ba2Zn2Si", "space_group": "C2/m", "property": "plasma frequency and Fermi velocity", "method": {"name": "r²SCAN", "program": "The DFT code and BoltzTraP2 26.3.1", "known_error": "In our tests on 28 metals, its plasma frequencies missed the measured ones by 13% in the median and were mostly too high, most of all in the magnets Fe and FeSn, at 1.7 and 2.6 times the measured."}, "notes": ["BoltzTraP2 interpolated the bands from 551 irreducible k-points. The sums over the Fermi surface are at 300 K, without spin–orbit coupling. The plasma frequency is Drude's, unscreened. All electrons are taken to have one mean free path λ, which isn't calculated. Correlations that make electrons heavier are left out.", "These are the figures of the magnetic order that is given, and can change much with that order."], "caution": "The crystal's structure or ground state is in some doubt; see the notes after the results.", "values": {"plasma_frequency_eV": 2.07, "rms_fermi_velocity_1e5_m_per_s": 3.11, "resistivity_times_mean_free_path_1e-16_ohm_m2": 38.7, "lowest_plasma_frequency_eV": 1.4, "highest_plasma_frequency_eV": 2.4, "resistivity_times_mean_free_path_along_best_axis_1e-16_ohm_m2": 30.8, "resistivity_times_mean_free_path_along_worst_axis_1e-16_ohm_m2": 72.1, "spin_polarisation_of_current_percent": -19}, "structure": {"cell": {"a": 12.474, "b": 4.35, "c": 12.108, "beta": 111.84}, "sites": [["Ba", "4i", 0.0965, 0, 0.3975], ["Ba", "4i", 0.3049, 0, 0.8701], ["Zn", "4i", 0.0356, 0, 0.907], ["Zn", "4i", 0.3728, 0, 0.3555], ["Si", "4i", 0.4323, 0, 0.1781]], "relaxed_in": "r²SCAN", "starting_structure": "a calculated one from the Alexandria database"}, "ground_state": {"method": "r²SCAN", "program": "dft", "energy_above_hull_meV_per_atom": 49, "magnetic_order": "ferromagnetic", "kind_of_order_is_decided_in_this_method": false}, "notes_on_the_results": {"notes": ["The plasma frequency is 2.40 eV along b, 2.27 at 11° from [10−1] and 1.40 at 9° from [101], with a root mean square of 2.07.", "The resistivity times λ is 30.8 × 10⁻¹⁶ Ω m² along b, 32.2 at 10° from [10−1] and 72.1 at 8° from [101], with a harmonic mean of 38.7.", "The mean plasma frequency is 1.32 eV for the majority spin and 1.60 eV for the minority spin, which add in squares. In these sums the two spins have 0.23 and 0.29 states per eV and atom, with root-mean-square velocities of 2.99 and 3.20 × 10⁵ m/s. With one relaxation time, the current's spin polarisation is 19%, in favour of the minority spin.", "The remaining notes are on the crystal's structure and ground state.", "The magnetic order is undecided, since a rougher run with opposed spins, which are slight within the atomic spheres, ended near or below parallel spins and wasn't followed up. DFT often gives a metal weak moments that the real one lacks, so this one's may not be real."]}, "run_times": {"this_property": ["r²SCAN single point with band energies, 5 runs (10 atoms, 288 k-points, spin-polarised): from 43 s (bands at 184 k-points) to 60 s (bands at 320 k-points) on 16 vCPUs (AMD EPYC), summing to 4.4 min.", "BoltzTraP2, band interpolation and Boltzmann transport, 3 runs (10 atoms): from 3 s (10 bands, 82 irreducible k-points) to 4 s (12 bands, 551 irreducible k-points) on 4 vCPUs (AMD EPYC), summing to 11 s.", "Together these used 71 vCPU-minutes."]}}